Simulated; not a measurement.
{"formula": "EuCu4Al8", "space_group": "I4/mmm", "property": "surface energy and work function", "of": {"face": "(1 0 0)", "terminations": ["Al, with Al at 0.61 Å and 4 Cu at 0.86 Å beneath it as cut", "EuAl4, with Al at 1.34 Å beneath it as cut"]}, "method": {"name": "r²SCAN on a slab", "program": "dft", "known_error": "In our r²SCAN tests on four faces of Fe and Ni, work functions were 0.25 to 1.0 eV too low, and Fe's mean surface energy matched measurement; other magnets' are untested."}, "notes": ["The slab was started in the crystal's magnetic order, and no other was tried at the face.", "The surface stress is rough: in our test on one face of a metal, it went from 0.8 to 1.9 N/m with the mesh and the thickness.", "The moments are sizes, for each element's outermost atoms, however deep those lie. Each is within a sphere whose radius is about 0.4 of its atom's shortest bond, so a change in that bond at the face changes the value by that alone.", "The cut breaks 24.5 Al–Al (2.67 to 3.18 Å), 17.8 Cu–Al (2.56 to 2.69 Å), 8.9 Eu–Cu (3.36 Å) and 6.7 Eu–Al (3.06 to 3.21 Å) bonds per nm², for the two new faces together.", "The slab's two sides differ, so its energy and stress are their means, and any pair of numbers is in the order of the terminations.", "The slab is bare and stoichiometric. A learned potential (PET-OMat) chose its cut and starting positions, from which r²SCAN relaxed it, with its middle held. A reconstruction may have been missed, and no other thickness was tried.", "The remaining notes are on the crystal's structure and ground state.", "r²SCAN puts Eu's filled 4f levels too high, which narrows the gap of a compound of divalent Eu or closes it, and its volume can be 5% too small. It also binds trivalent Eu too weakly, by about 0.6 eV for each Eu atom beyond its usual error, in our test against measurement.", "r²SCAN can choose the wrong magnetic order in a metal."], "values": {"mean_surface_energy_J_per_m2": 1.14, "work_function_eV": [4.41, 3.9], "mean_tensile_surface_stress_averaged_over_directions_N_per_m": 2.0, "outer_atoms_move_out_from_slab_middle_A": [{"Al": -0.13}, {"Eu": 0.17, "Al": {"least": -0.04, "greatest": 0.09}}], "moment_within_spheres_of_topmost_atoms_μB": [{"Eu": 6.72}, {"Eu": 6.8}], "their_moment_within_spheres_in_the_crystal_μB": [{"Eu": 6.73}, {"Eu": 6.73}]}, "structure": {"cell": {"a": 8.793, "c": 5.109}, "sites": [["Eu", "2a", 0, 0, 0], ["Cu", "8f", 0.25, 0.25, 0.25], ["Al", "8i", 0.3482, 0, 0], ["Al", "8j", 0.2788, 0.5, 0]], "relaxed_in": "r²SCAN", "starting_structure": "a calculated one from the Materials Project", "slab": {"atoms": 52, "thickness_A": 17.6, "surface_cell": {"a": 5.11, "b": 8.79, "gamma": 90.0}}}, "ground_state": {"method": "r²SCAN", "program": "dft", "energy_above_hull_meV_per_atom": 0, "magnetic_order": "antiferromagnetic"}, "run_times": {"this_property": ["The learned potential PET-OMat, first guess at the structure, which DFT may not use (26 atoms): 10 s on 4 vCPUs (AMD EPYC).", "The learned potential PET-OMat, screening and relaxations of candidate slabs, 4 runs: from 44 s (at most 96 atoms, 1 face) to 2.1 min (at most 155 atoms, 5 faces) on 16 vCPUs (Intel Xeon), summing to 5.2 min.", "r²SCAN relaxation in a fixed cell, 5 runs (spin-polarised, cell with vacuum): from 3.0 min (52 atoms, 24 k-points, 4 steps) to 8.4 min (78 atoms, 20 k-points, 4 steps) on 16 vCPUs (Intel Xeon), summing to 24 min.", "r²SCAN single point, 8 runs (spin-polarised): from 2.3 min (52 atoms, 55 k-points, cell with vacuum) to 15 min (78 atoms, 42 k-points, cell with vacuum) on 16 vCPUs (Intel Xeon), summing to 46 min.", "Together these used 20 vCPU-hours.", "These runs were for 5 cuts of its faces together."]}}